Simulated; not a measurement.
{"formula": "BaSr2As6", "space_group": "Cmmm", "property": "band gap", "method": {"name": "HSE06, without phonons or spin–orbit coupling", "program": "dft", "known_error": "In our tests HSE06 closed several narrow gaps, of up to 0.3 eV, and an optical one of 0.75 eV. A zero can also be false where the real crystal has a lower symmetry."}, "structure": {"cell": {"a": 8.176, "b": 13.81, "c": 4.307}, "sites": [["Ba", "2a", 0, 0, 0], ["Sr", "4i", 0, 0.3253, 0], ["As", "4h", 0.3453, 0, 0.5], ["As", "8q", 0.2024, 0.1655, 0.5]], "relaxed_in": "r²SCAN+rVV10", "starting_structure": "a calculated one from the Alexandria database"}, "values": {"band_gap_eV": 0.0}, "ground_state": {"method": "r²SCAN+rVV10", "program": "dft", "energy_above_hull_meV_per_atom": 117, "band_gap_eV": 0.0, "magnetic_order": "none"}, "notes_on_the_results": {"notes": ["The remaining notes are on the crystal's structure and ground state.", "The crystal's relaxation began in space group P2/m with 9 atoms in the primitive cell, and ended within 0.03 Å of the higher symmetry of space group Cmmm."]}, "run_times": {"this_property": ["HSE06 single point with band energies (9 atoms, 64 k-points, bands at 8 k-points): 20 s on 16 vCPUs (AMD EPYC)."]}}